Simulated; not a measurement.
{"formula": "NaSmP2S6", "space_group": "P2_1/c", "property": "the gap and the moments in a hybrid functional", "method": {"name": "a hybrid functional, starting from the crystal as relaxed in r²SCAN", "program": "dft", "settings": {"hybrid": "PBE0"}, "run_in": "PBE0", "as_run": ["The DFT code calculated the crystal as relaxed in r²SCAN, with no atom moved, in PBE0, which has 25% exact exchange at every range, with the rest of exchange and correlation from PBE."], "in_general": "Bands and any moments are made self-consistent in the hybrid from the ground state's magnetic order, with atoms held and without spin–orbit coupling. The less a crystal screens, the more exact exchange it needs. In our tests against 125 nonmagnetic solids' measured gaps, HSE06 was mostly nearer where PBE0 gave under 5 eV, which averaged 0.5 too wide. PBE0 was nearer above. Beyond 6.5 eV both fell short. The DFT code gives the levels and the moments, and our own scripts find the band edges among them.", "caveats": ["The 4f electrons of Sm are held in the core, so these bands lack their levels, some of which may really lie inside a gap.", "Our PAW files hold the 4f electrons of Sm in the core, as those of a trivalent ion, so its 4f moments and levels are left out unless a method treats that shell by name."]}, "notes": ["The DFT code calculated the crystal as relaxed in r²SCAN, with no atom moved, in PBE0, which has 25% exact exchange at every range, with the rest of exchange and correlation from PBE.", "The 4f electrons of Sm are held in the core, so these bands lack their levels, some of which may really lie inside a gap."], "values": {"band_gap_by_PBE0_in_eV": 4.5}, "structure": {"cell": {"a": 11.722, "b": 7.356, "c": 11.123, "beta": 111.6}, "sites": [["Na", "4e", 0.1425, 0.1114, 0.3764], ["Sm", "4e", 0.3473, 0.611, 0.5898], ["P", "4e", 0.1926, 0.6147, 0.2456], ["P", "4e", 0.3243, 0.1031, 0.7484], ["S", "4e", 0.0869, 0.5056, 0.3316], ["S", "4e", 0.1215, 0.6991, 0.0607], ["S", "4e", 0.2189, 0.2037, 0.131], ["S", "4e", 0.3049, 0.6863, 0.8523], ["S", "4e", 0.4065, 0.1866, 0.9348], ["S", "4e", 0.4492, 0.5207, 0.1868]], "relaxed_in": "r²SCAN", "starting_structure": "a measured one from the Crystallography Open Database"}, "notes_on_the_results": {"notes": ["Band gap (PBE0): 4.50 eV, indirect, from a point near k = (0.3, 0.3, −0.36) to a point near k = (0.04, 0, −0.4). The least direct gap is 4.60 eV, at Γ. r²SCAN's own gap is 3.15 eV, and its least direct gap is 3.23 eV. Here k is in the reciprocal axes of the conventional cell."]}, "run_times": {"this_calculation": ["PBE0 single point with band energies (40 atoms, 9 k-points, bands at 10 k-points): 12 min on 32 vCPUs (Intel Xeon)."]}}